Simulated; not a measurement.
{"formula": "Ca4AuIn", "space_group": "P2_1/m", "property": "optical response and colour of a metal", "method": {"name": "r²SCAN", "program": "dft", "known_error": "In our tests on 21 metals, its reflectance near 633 nm missed the measured one by 4 percentage points in the median, but by 19 to 28 in copper, TiN and AuAl₂, and in an earlier test by 38 in VN."}, "notes": ["The spectrum is that of independent particles, without local fields or spin–orbit coupling. The free electrons' damping isn't calculated, but taken as 0.1 eV. The transitions between bands are smeared by 0.1 eV, and their lifetimes, which would smooth peaks and dips, are left out.", "A reflectance is a flat surface's at normal incidence, and the colour is that of its mirror reflection in daylight. They and ε are means over polarisations. The film is free-standing and has that mean ε, and the sunlight is AM1.5G. The sphere is far smaller than the wavelength, and a value for a range is a mean over photon energy.", "The lowest plasmon is taken as the first energy at which ε₁ rises through zero with an ε₂ under 2, or under 5 if that zero is sharp. The strongest peak of energy loss can lie far higher. Over 8 eV ε₁ often grazes zero, so the plasmon can be many eV wide, and another zero could have counted. Its energy hasn't been tested against measurement."], "structure": {"cell": {"a": 5.743, "b": 7.475, "c": 8.8, "beta": 100.99}, "sites": [["Ca", "2e", 0.1437, 0.25, 0.0632], ["Ca", "2e", 0.7819, 0.25, 0.6283], ["Ca", "4f", 0.3249, 0.5148, 0.744], ["Au", "2e", 0.6255, 0.25, 0.9567], ["In", "2e", 0.2268, 0.25, 0.4269]], "relaxed_in": "r²SCAN", "starting_structure": "a calculated one from the Alexandria database"}, "values": {"unscreened_plasma_energy_of_free_electrons_eV": 2.29, "least_unscreened_plasma_energy_over_polarisations_eV": 2.04, "polarisation_of_plasmon_and_onset": "in the direction in which the crystal conducts best", "lowest_plasmon_eV": 10.36, "interband_onset_eV": null, "reflectance_percent": {"450 nm": 58, "550 nm": 60, "633 nm": 62, "650 nm": 63}, "permittivity_at_633_nm": {"ε1": -7.7, "ε2": 12}, "interband_ε2": {"0.5 eV": 80, "0.75 eV": 45, "1 eV": 28, "1.25 eV": 22, "1.5 eV": 18, "2 eV": 11, "3 eV": 4.0, "5 eV": 4.4}, "plasmonic_quality_−ε1/ε2_at_633_nm": 0.65, "colour_CIELAB": {"L*": 82, "a*": -1, "b*": 3, "C*": 3}, "sunlight_absorbed_by_an_opaque_piece_percent": 37, "daylight_through_a_10_nm_film_percent": 40, "width_of_hyperbolic_range_eV": 0.0, "absorption_of_a_small_sphere_in_water_um2_per_um3": {"400 to 700 nm": 41, "700 to 1350 nm": 6.4}, "mean_interband_ε2_from_800_to_2500_nm": 35}, "ground_state": {"method": "r²SCAN", "program": "dft", "energy_above_hull_meV_per_atom": 68, "magnetic_order": "none"}, "notes_on_the_results": {"notes": ["The free electrons' plasma energy is 2.29 eV (2.6 along b, 2.2 nearly perpendicular to the ab plane and 2.0 at 5° from a). The plasmon is given for light polarised in the direction in which the crystal conducts best. That polarisation's ε₁ first rises through zero at 4.72 eV, but with an ε₂ of 3.6 that is too damped to count as a plasmon. With such a loss a zero counts only if its width is under a fifth of its energy, and this one's width is more than that energy. The lowest zero that is sharp, or has little loss, is the plasmon at 10.36 eV.", "Up to 8 eV, the mean ε₂ of the transitions between bands has a local peak of 5.0 at 5.2 eV. For light polarised in the direction in which the crystal conducts best, the ε₂ of the transitions between bands is already over 1 at 0.3 eV, the lowest energy that is looked at, so no onset is given. A clear window, in which it stays under 1 just above the plasmon, is looked for only where the plasmon lies under 5 eV.", "At 633 nm, depending on the polarisation, the reflectance runs from 60 to 65%, a contrast of 4 points by the unrounded values.", "Between 0.5 and 5 eV, a small sphere of it in water absorbs with its most prominent peak at 2.95 eV, where its cross-section for each volume is 79 μm² per μm³ and ε is −2.9 + 2.9i for the polarisation that absorbs most. The sphere's plasmon needs ε₁ near −3.5 and a small ε₂.", "From 3.70 eV to 4.72 eV, ε₁ is negative for one polarisation and positive for another, and that is the widest of several such stretches. But to count as hyperbolic it has to be larger in size than ε₂ in both, and no such range is 0.05 eV wide. Within that stretch it comes nearest at 4.00 eV, where ε is −0.81 + 3.7i at 8° from a and 0.72 + 3.1i nearly perpendicular to the ab plane."]}, "run_times": {"this_property": ["r²SCAN single point with independent-particle optics (12 atoms, 180 k-points, 213 bands, k·p interpolation between the k-points): 86 s on 16 vCPUs (AMD EPYC)."]}}